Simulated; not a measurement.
{"series": "Cl in place of Si at the interfaces of NiSi (MnP type)", "what_changes": "the other material or the faces that meet", "about": "These values are gathered from the members' own records, and the series may have further members that aren't given here. A pair of members is compared in the methods that have both. The methods disagree on it if two put it in opposite orders, each by more than any stated margin, and it's otherwise too close to tell if one is within that margin. Signs are counted likewise. A percentage is null where the mean size is within the margin. Agreement between methods doesn't show that they're right.", "quantities": [{"quantity": "segregation energy, in eV: the guest's lowest form at the interface less its lowest in the bulk, so negative where it's bound", "methods_and_checks": [{"for": ["coincidence interface of Pnma NiSi(010) with two sheets of graphene"], "about": "r²SCAN+rVV10 relaxations, from a learned potential's search, with the other methods as single points on those structures, scaled to their own lattices. They're at 0 K, with one guest in a small periodic cell. A guest is kept to its named sort of site, in the bulk too, though it may prefer another. In our tests on 6 cases at interfaces, twice the area moved the lowest segregation energy by 0.04 eV on average (8% of the mean size, and at most 0.11 eV), and the change in the work of separation by 0.07 eV on average (8% of the mean size, and at most 0.18 eV). Harder searches on other potentials found a form over 0.05 eV lower, in the bulk or at the interface, in none of 20 random cases, and on the faces in 4 of 20. None of those tests had a compound wire or SiO2. Too few measurements could be compared to pass or fail our segregation energies at interfaces. Against the only one, a loosely measured enthalpy at Al's interface with Al₂O₃, r²SCAN bound the guest too weakly, by 57% of the measured size."}, {"for": ["coincidence interface of Pnma NiSi(010) with Ta-terminated WC-type TaN(0001)"], "about": "r²SCAN relaxations, from a learned potential's search, with the other methods as single points on those structures, scaled to their own lattices. They're at 0 K, with one guest in a small periodic cell. A guest is kept to its named sort of site, in the bulk too, though it may prefer another. In our tests on 6 cases at interfaces, twice the area moved the lowest segregation energy by 0.04 eV on average (8% of the mean size, and at most 0.11 eV), and the change in the work of separation by 0.07 eV on average (8% of the mean size, and at most 0.18 eV). Harder searches on other potentials found a form over 0.05 eV lower, in the bulk or at the interface, in none of 20 random cases, and on the faces in 4 of 20. None of those tests had a compound wire or SiO2. Too few measurements could be compared to pass or fail our segregation energies at interfaces. Against the only one, a loosely measured enthalpy at Al's interface with Al₂O₃, r²SCAN bound the guest too weakly, by 57% of the measured size."}], "members": [{"member": "coincidence interface of Pnma NiSi(010) with two sheets of graphene", "r²SCAN+rVV10": -3.6, "rev-vdW-DF2": -3.32, "RPBE+D4": -3.59}, {"member": "coincidence interface of Pnma NiSi(010) with Ta-terminated WC-type TaN(0001)", "note": "The clean interface already has Si near a site of the crystal's Ni (1.1 Å from the plane). Sites here are named by their atoms in the clean cell. So a guest or vacancy in such an atom's place is really on the other sublattice, and its binding includes that antisite's removal, while the other element in its place restores the crystal's order.", "r²SCAN": -1.39, "PBEsol": -1.42, "RPBE": -1.38}]}, {"quantity": "change in the ideal work of separation, in eV for each guest, when the interface is parted into two free faces, with the guest on the face of the wire", "methods_and_checks": [{"for": ["coincidence interface of Pnma NiSi(010) with two sheets of graphene"], "about": "r²SCAN+rVV10 relaxations, from a learned potential's search, with the other methods as single points on those structures, scaled to their own lattices. They're at 0 K, with one guest in a small periodic cell. A guest is kept to its named sort of site, in the bulk too, though it may prefer another. In our tests on 6 cases at interfaces, twice the area moved the lowest segregation energy by 0.04 eV on average (8% of the mean size, and at most 0.11 eV), and the change in the work of separation by 0.07 eV on average (8% of the mean size, and at most 0.18 eV). Harder searches on other potentials found a form over 0.05 eV lower, in the bulk or at the interface, in none of 20 random cases, and on the faces in 4 of 20. None of those tests had a compound wire or SiO2. This sort missed its lab check, of the sign of a guest's effect on adhesion. With the guest in the lowest form that counted on either face, r²SCAN (in some cases r²SCAN+rVV10) had the right sign in 12 of 13 cases where it lowers a measured adhesion, and in 6 of 11 where it raises one (3 of 11 before we found values on oxides' faces unsound, and stopped counting them). With the guest kept on the wire's face those were 9 of 13 and 9 of 11. Most of the measurements are loose, and a bare face can be far more reactive than a real one."}, {"for": ["coincidence interface of Pnma NiSi(010) with Ta-terminated WC-type TaN(0001)"], "about": "r²SCAN relaxations, from a learned potential's search, with the other methods as single points on those structures, scaled to their own lattices. They're at 0 K, with one guest in a small periodic cell. A guest is kept to its named sort of site, in the bulk too, though it may prefer another. In our tests on 6 cases at interfaces, twice the area moved the lowest segregation energy by 0.04 eV on average (8% of the mean size, and at most 0.11 eV), and the change in the work of separation by 0.07 eV on average (8% of the mean size, and at most 0.18 eV). Harder searches on other potentials found a form over 0.05 eV lower, in the bulk or at the interface, in none of 20 random cases, and on the faces in 4 of 20. None of those tests had a compound wire or SiO2. This sort missed its lab check, of the sign of a guest's effect on adhesion. With the guest in the lowest form that counted on either face, r²SCAN (in some cases r²SCAN+rVV10) had the right sign in 12 of 13 cases where it lowers a measured adhesion, and in 6 of 11 where it raises one (3 of 11 before we found values on oxides' faces unsound, and stopped counting them). With the guest kept on the wire's face those were 9 of 13 and 9 of 11. Most of the measurements are loose, and a bare face can be far more reactive than a real one."}], "members": [{"member": "coincidence interface of Pnma NiSi(010) with two sheets of graphene", "r²SCAN+rVV10": -0.61, "rev-vdW-DF2": -0.54, "RPBE+D4": -0.7}, {"member": "coincidence interface of Pnma NiSi(010) with Ta-terminated WC-type TaN(0001)", "note": "In r²SCAN, on the faces, the cell without the guest is magnetic, which may be an artefact. The clean NiSi parts more easily within itself, so this isn't where the joint would break, and its own atoms may also gain by staying on the other face. The clean interface already has Si near a site of the crystal's Ni (1.1 Å from the plane). Sites here are named by their atoms in the clean cell. So a guest or vacancy in such an atom's place is really on the other sublattice, and its binding includes that antisite's removal, while the other element in its place restores the crystal's order.", "r²SCAN": -2.96, "PBEsol": -2.57, "RPBE": -2.92}]}]}